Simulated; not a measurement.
{"formula": "NaTl2PaTe4", "space_group": "P2/m", "property": "spin–orbit splittings at the band edges", "method": {"name": "r²SCAN with spin–orbit coupling", "program": "dft", "known_error": "In our tests on 11 semiconductors with no atom heavier than tellurium, r²SCAN's split-off energies were typically 5% under the measured ones (in Carrier and Wei, arXiv:cond-mat/0403409), while its gaps are usually too narrow, and its spin splittings have had only one test against measurement (Sakano et al., arXiv:1205.3005)."}, "notes": ["The bands, and so the gap, were made self-consistent with spin–orbit coupling, with no atom moved.", "The crystal has an inversion, which with time reversal keeps every level twofold, so no band's spins are split.", "Coordinates of k are in the reciprocal axes of the conventional cell.", "The remaining notes are on the crystal's structure and ground state.", "Few compounds of Pa have been made, so a missing competing phase is likelier than usual.", "The ground state's two gaps alone don't show whether spin–orbit coupling has inverted the bands.", "With spin–orbit coupling a gap in r²SCAN+rVV10 is usually too narrow, unless the bands are inverted, so it needn't be nearer the real one than the gap without."], "caution": "Some of these results are doubtful; see the notes after them.", "structure": {"cell": {"a": 7.651, "b": 4.493, "c": 8.37, "beta": 107.26}, "sites": [["Na", "1a", 0, 0, 0], ["Tl", "1f", 0, 0.5, 0.5], ["Tl", "1g", 0.5, 0, 0.5], ["Pa", "1e", 0.5, 0.5, 0], ["Te", "2m", 0.2753, 0, 0.7855], ["Te", "2n", 0.2631, 0.5, 0.2181]], "relaxed_in": "r²SCAN+rVV10", "starting_structure": "a calculated one from the Alexandria database"}, "values": {"r²SCAN_gap_without_the_coupling_eV": 0.45, "r²SCAN_gap_with_the_coupling_eV": 0.23, "valence_top_at": "zone-boundary point k = (0, 0, 0.5)", "conduction_bottom_at": "zone-boundary point k = (0.5, 0.5, −0.5)", "valence_spin_splitting_meV": 0, "valence_spin_splitting_coefficient_α_eV_Å": 0, "conduction_spin_splitting_meV": 0, "conduction_spin_splitting_coefficient_α_eV_Å": 0}, "ground_state": {"method": "r²SCAN+rVV10", "program": "dft", "energy_above_hull_meV_per_atom": 8, "magnetic_order": "none"}, "notes_on_the_results": {"notes": ["In so narrow a gap the coupling may have inverted the bands, which this calculation doesn't check.", "Without the coupling, the valence edge at the zone-boundary point k = (0, 0, 0.5) has three levels within 750 meV. With it, the second pair of levels there lies 586 meV lower than the first, and the third 907 meV lower. The closest fit to one threefold level has a split-off energy of 389 meV. That doesn't count as a value, since levels so far apart may be unrelated, and fit by chance.", "Without the coupling, the conduction edge at the zone-boundary point k = (0.5, 0.5, −0.5) has three levels within 327 meV. With it, the second pair of levels there lies 443 meV higher than the first, and the third 667 meV higher. The closest fit to one threefold level has a split-off energy of 506 meV. That doesn't count as a value, since they may be unrelated f levels of Pa.", "The remaining notes are on the crystal's structure and ground state.", "In r²SCAN+rVV10, a gap as narrow as this crystal's is often half the real one, or less."]}, "run_times": {"this_property": ["r²SCAN single point, 2 runs (8 atoms): 9 s (36 k-points) and 20 s (140 k-points) on 4 vCPUs (Intel Xeon).", "r²SCAN single point with band energies (8 atoms, 80 k-points, bands at 158 k-points): 6 s on 16 vCPUs (Intel Xeon).", "r²SCAN single point with band energies, 2 runs (8 atoms, 80 k-points): 15 s (bands at 17 k-points) and 18 s (bands at 33 k-points) on 4 vCPUs (Intel Xeon).", "r²SCAN+SOC single point with band energies (8 atoms, 54 k-points, with a search for the band edges over many further k-points): 9 s on 16 vCPUs (AMD EPYC).", "Together these used 8.1 vCPU-minutes."]}}